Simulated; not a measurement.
{"formula": "C12H11CdN5O6", "space_group": "P-1", "property": "Bader charges", "method": {"name": "r²SCAN+rVV10, with Bader's analysis of the density", "program": "our DFT code", "known_error": "In our tests on over 100 crystals, our DFT code's and VASP's mean charges of an element differed by 0.01 e in the median, and by about 0.3 e at most, in perchlorates, where our DFT code's match a calculation with all the electrons."}, "notes": ["Sites are numbered by element in the order of the structure's list, and are given only where an element's atoms differ by 0.05 e or more.", "A Bader charge is not an oxidation state: in a salt it's usually smaller, and in an alloy it also counts how the atoms share the space.", "Our own script averages the atoms' charges, and gives any maximum of the density on a bond between two like atoms of a non-metal or metalloid to those atoms.", "The remaining notes are on the crystal's structure and ground state.", "In a crystal of molecules, the gap in r²SCAN+rVV10 was typically 35 to 45% narrower than by G₀W₀ in our tests."], "structure": {"cell": {"a": 7.63, "b": 8.079, "c": 12.829, "alpha": 79.28, "beta": 77.9, "gamma": 68.95}, "sites": [["Cd", "2i", 0.1585, 0.1846, 0.2418], ["C", "2i", 0.0761, 0.4114, 0.7943], ["C", "2i", 0.1734, 0.6502, 0.4309], ["C", "2i", 0.1766, 0.7936, 0.3531], ["C", "2i", 0.1864, 0.2356, 0.7825], ["C", "2i", 0.1861, 0.5091, 0.6204], ["C", "2i", 0.1906, 0.659, 0.5356], ["C", "2i", 0.2164, 0.8113, 0.5568], ["C", "2i", 0.2217, 0.9469, 0.4739], ["C", "2i", 0.2982, 0.1965, 0.6839], ["C", "2i", 0.2975, 0.3349, 0.6016], ["C", "2i", 0.4351, 0.3149, 0.9473], ["C", "2i", 0.4612, 0.8492, 0.0975], ["O", "2i", 0.0222, 0.2803, 0.07], ["O", "2i", 0.0756, 0.9029, 0.8056], ["O", "2i", 0.1811, 0.8322, 0.9583], ["O", "2i", 0.3462, 0.3778, 0.1835], ["O", "2i", 0.3726, 0.2377, 0.3441], ["O", "2i", 0.4721, 0.5774, 0.7226], ["N", "2i", 0.0803, 0.818, 0.8999], ["N", "2i", 0.0752, 0.5464, 0.7153], ["N", "2i", 0.1991, 0.9402, 0.3742], ["N", "2i", 0.3802, 0.9809, 0.1343], ["N", "2i", 0.4187, 0.3474, 0.2682], ["H", "2i", 0.0146, 0.5544, 0.1304], ["H", "2i", 0.1584, 0.7931, 0.2716], ["H", "2i", 0.1545, 0.534, 0.4106], ["H", "2i", 0.1822, 0.132, 0.8489], ["H", "2i", 0.2351, 0.8221, 0.6363], ["H", "2i", 0.2422, 0.0669, 0.4872], ["H", "2i", 0.2907, 0.3168, 0.9807], ["H", "2i", 0.3835, 0.3108, 0.5236], ["H", "2i", 0.386, 0.06, 0.672], ["H", "2i", 0.432, 0.4265, 0.884], ["H", "2i", 0.5054, 0.3235, 0.0108]], "relaxed_in": "r²SCAN+rVV10", "starting_structure": "a measured one from the Crystallography Open Database"}, "values": {"mean_charges_e": {"Cd": 1.36, "C": 0.26, "O": -0.57, "N": -0.46, "H": 0.12}, "charges_of_unlike_sites_e": {"C1": 0.52, "C2": -0.02, "C3": 0.55, "C4": -0.01, "C5": 0.55, "C6": -0.02, "C7": -0.02, "C8": 0.53, "C9": -0.03, "C10": -0.03, "C11": 0.04, "C12": 0.99, "O1": -0.59, "O2": -0.61, "O3": -0.51, "O4": -0.58, "O5": -0.61, "O6": -0.51, "N1": 0.88, "N2": -1.32, "N3": -1.33, "N4": -1.39, "N5": 0.87, "H1": 0.13, "H2": 0.1, "H3": 0.08, "H4": 0.13, "H5": 0.13, "H6": 0.09, "H7": 0.13, "H8": 0.1, "H9": 0.1, "H10": 0.14, "H11": 0.15}, "mean_basin_volumes_Å3": {"Cd": 14.6, "C": 10.2, "O": 16.0, "N": 11.6, "H": 5.8}}, "ground_state": {"method": "r²SCAN+rVV10", "program": "our DFT code", "energy_above_hull_meV_per_atom": 439, "magnetic_order": "none"}, "run_times": {"this_property": ["Our DFT code, r²SCAN+rVV10 single point with Bader charges (70 atoms, 60 k-points): 86 s on 16 vCPUs (Intel Xeon)."]}}